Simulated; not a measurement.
{"formula": "BaSrZn2O2Se2", "space_group": "P3m1", "property": "point defect", "of": {"defect": "F on Se's site", "site": ["Se", "1a", 0, 0, 0.6974]}, "method": {"name": "HSE06 supercell at one k-point, with the atoms held where r²SCAN left them after a search in PBEsol, and corrected for its size", "program": "VASP 6.6.1, with our DFT code for the band gap and the permittivities, and pydefect 0.10.1 for the correction"}, "notes": ["Charges from +1 to −1 were calculated, in a supercell of 56 atoms whose images lie 10.8 Å apart. There, at one mean-value k-point, away from Γ, VASP relaxed twelve defect structures with PBEsol, and then, with r²SCAN, the best at each charge that the defect held. A relaxation stops, often at its first step in the second functional, once it is predicted to gain under 4 meV more in the first or 8 meV in the second, and that gain is counted. One that runs out of steps may have up to 50 meV left. The size correction (after Kumagai and Oba) uses a static permittivity of 9.0 to 11.9 by axis. Of two sites it is on the one that is lowest at a charge of +1, by 0.31 eV in PBEsol. Its other charges were started only there, and on another site its levels may differ.", "Only the nearest neighbours are listed, so longer bonds may be left out.", "The remaining notes are on the crystal's structure and ground state.", "The gap in r²SCAN is typically 20 to 30% too narrow, by our tests."], "caution": "Some of these results are doubtful; see the notes after them.", "values": {"host_band_gap_eV": 3.14, "stable_charges": null, "transition_levels": [{"charges": "+1/-1", "above_valence_band_eV": null, "below_conduction_band_eV": null}]}, "structure": {"cell": {"a": 4.091, "c": 12.048}, "sites": [["Ba", "1a", 0, 0, 0], ["Sr", "1b", "1/3", "2/3", 0.4996], ["Zn", "1c", "2/3", "1/3", 0.2891], ["Zn", "1c", "2/3", "1/3", 0.7716], ["O", "1c", "2/3", "1/3", 0.4456], ["O", "1c", "2/3", "1/3", 0.9285], ["Se", "1a", 0, 0, 0.6974], ["Se", "1b", "1/3", "2/3", 0.2145]], "relaxed_in": "r²SCAN", "starting_structure": "a calculated one from the Open Quantum Materials Database"}, "ground_state": {"method": "r²SCAN", "program": "our DFT code", "energy_above_hull_meV_per_atom": 24, "magnetic_order": "none"}, "notes_on_the_results": {"notes": ["VASP then ran HSE06 on four of the defect's structures and on the perfect cell, with the atoms held. Those are the states that were stable in r²SCAN or might become so, and the hybrid hasn't tested any other charge. The valence-band top is the perfect cell's highest level, moved by r²SCAN's step from its k-point to the true top, and the gap of 3.1 eV is HSE06's by our DFT code.", "As the Fermi level rises through the gap, the defect's charge seems to go from +1 to −1. (+1/−1) isn't settled: at a charge of 0, the study in r²SCAN, with self-interaction taken out, traps its electron, and the hybrid binds it less than that study does, and by under 0.6 eV if at all, on a structure from that study. Whatever that state's energy, the charges +1 and −1 cross 2.55 eV above the valence-band top and 0.58 eV below the conduction-band bottom, so the donor level is at least that deep. The charge of −1 may not be stable at all, since the state at a charge of 0 may lie lower.", "Counting from the valence-band top, the study from r²SCAN's energies, in the same gap, has (+1/−1) at 2.40 eV.", "At a charge of +1, it has 1 Zn at 2.03 Å and 2 Sr at 2.67 Å, where Se had 3 Zn at 2.53 Å and 3 Sr at 3.36 Å (of which 1 Sr is now 3.73 Å away and 2 Zn are now 3.70 to 3.74 Å away), and lies 1.0 Å off the site. At a charge of −1, it has 1 Zn at 2.01 Å and 2 Sr at 2.53 to 2.56 Å, where Se had 3 Zn at 2.53 Å and 3 Sr at 3.36 Å (of which 1 Sr is now 3.76 Å away and 2 Zn are now 3.16 to 3.20 Å away), and lies 1.2 Å off the site, and 2 Zn atoms have moved 0.9 Å off their sites.", "These further numbers aren't settled. A state at a charge of 0 isn't counted, since a carrier is bound less than in r²SCAN with its self-interaction taken out. If it is counted, then by HSE06's own states, at +1, 0 and −1, the metastable (+1/0) lies 0.19 eV below the conduction-band bottom.", "HSE06 often makes so wide a gap too narrow, by a few tenths of an eV or, in the widest, by over 2 eV, so levels may lie further from one edge or both than is given, and one just inside the true gap may be missed."], "on_the_method": {"known_error": "Twenty donors' levels were 0.13 eV from measured ones on average, but the eight deeper than 0.1 eV were 0.3 off and the worst 1.2."}}, "run_times": {"this_property": ["Our DFT code, r²SCAN single point (8 atoms, 72 k-points): 9 s on 4 vCPUs (AMD EPYC).", "Our DFT code, HSE06 single point (8 atoms, 72 k-points): 26 s on 16 vCPUs (AMD EPYC).", "Our DFT code, r²SCAN single point with band energies (8 atoms, 144 k-points, bands at 4 k-points): 9 s on 4 vCPUs (AMD EPYC).", "Our DFT code, r²SCAN DFPT Γ-point phonons, permittivity and Born charges with their ground state (8 atoms, 144 k-points, further k-points of its own for the field's response): 45 s on 16 vCPUs (AMD EPYC).", "pydefect, finite-size charge corrections, 19 runs: 2 to 4 s each on 4 vCPUs (AMD EPYC), summing to 51 s.", "Its runs, timed or not, include those on the perfect crystal, and the semilocal search for the defect's structures."]}}